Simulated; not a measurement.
{"formula": "Fe2Al9Si4O24", "space_group": "C2/m", "property": "a calculation that gave no result", "of": {"calculation": "the dielectric response"}, "method": {"name": "the dielectric response, for the crystal as relaxed in r²SCAN+U (U = 2.5 eV on Fe)", "program": "dft"}, "notes": ["The remaining notes are on the crystal's structure and ground state.", "In our tests on oxides, the gap in r²SCAN with a U missed measured ones by 0.5 eV on average, and was about as often too wide as too narrow.", "r²SCAN+U can choose the wrong magnetic order, or give one to a crystal that really has none."], "structure": {"cell": {"a": 7.791, "b": 16.629, "c": 5.648, "beta": 90.62}, "sites": [["Fe", "4i", 0.3839, 0, 0.2557], ["Al", "2a", 0, 0, 0], ["Al", "4g", 0, 0.3238, 0], ["Al", "4h", 0, 0.3233, 0.5], ["Al", "8j", 0.2394, 0.087, 0.7369], ["Si", "8j", 0.133, 0.1646, 0.2429], ["O", "4i", 0.2333, 0, 0.9664], ["O", "4i", 0.2629, 0, 0.537], ["O", "8j", 0.0004, 0.088, 0.768], ["O", "8j", 0.0214, 0.2485, 0.25], ["O", "8j", 0.0213, 0.3986, 0.2482], ["O", "8j", 0.2439, 0.3384, 0.9887], ["O", "8j", 0.2465, 0.339, 0.5183]], "relaxed_in": "r²SCAN+U (U = 2.5 eV on Fe)", "starting_structure": "a calculated one from the Alexandria database"}, "ground_state": {"method": "r²SCAN+U", "program": "dft", "energy_above_hull_meV_per_atom": 13, "magnetic_order": "antiferromagnetic"}, "notes_on_the_results": {"notes": ["It was stopped before it finished.", "Perturbation theory here doesn't take r²SCAN+U with spin. So this calculation moves atoms for the vibrations and the Born charges, and takes the electronic permittivity from HSE06, or failing that from PBEsol. It also repeats the whole in PBEsol, for comparison. But where the gap on the k-mesh is under 0.3 eV, it first relaxes the crystal again, with a U or in PBEsol, and in PBEsol perturbation theory gives everything."]}, "run_times": {"this_calculation": ["PBEsol+U single point, 4 runs (78 atoms, spin-polarised): from 22 s (18 k-points) to 82 s (96 k-points) on 16 vCPUs (Intel Xeon), summing to 2.9 min.", "PBEsol+U search for the lowest filling of the orbitals (78 atoms, 6 k-points, spin-polarised, light settings): 2.1 min on 16 vCPUs (Intel Xeon).", "PBEsol+U relaxation (78 atoms, 24 k-points, spin-polarised, 6 steps): 51 s on 16 vCPUs (Intel Xeon).", "PBEsol+U single point with band energies, 2 runs (78 atoms, 60 k-points, spin-polarised): 79 s (bands at 23 k-points) and 4.4 min (bands at 65 k-points) on 16 vCPUs (Intel Xeon).", "PBEsol+U DFPT Γ-point phonons, permittivity and Born charges with their ground state, unfinished (78 atoms, 60 k-points, spin-polarised): 20 h on 32 vCPUs (Intel Xeon).", "Together these used 643 vCPU-hours."]}}